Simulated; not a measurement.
{"formula": "In14SnSb", "space_group": "Amm2", "property": "Mössbauer parameters", "of": {"nucleus": "121Sb"}, "method": {"name": "r²SCAN", "program": "dft", "known_error": "In our tests its isomer shifts missed 16 measured ones by 0.5 mm/s on average, and its quadrupole couplings missed 83 measured ones of various elements, three of them Sb's, by 10% in the median."}, "notes": ["The parameters are for atoms at rest. Velocities are for the γ ray of 37.13 keV. The coupling is eQVzz, for the ground level's tabulated quadrupole moment Q of −543 mb (Stone, IAEA, INDC(NDS)-0833, 2021).", "The isomer shift is against InSb, from the density at the nucleus by a straight line that is fitted to the measured shifts of 16 sites. In our tests that line put InSb itself at +0.47 mm/s, and not at zero. How well it ranks similar crystals hasn't been tested.", "Spin–orbit coupling is left out, which can move the gradients at and beside In, Sn and Sb. In our tests it moved some heavy elements' by next to nothing, and Bi's in Bi₂Se₃ by over half.", "The remaining notes are on the crystal's structure and ground state.", "r²SCAN puts grey tin, the reference for Sn, about 0.1 eV per atom too far below white tin, the metal (against the real difference in Mehl et al., arXiv:2010.07168). So a metal's formation energy can be about 0.1 eV too high for each Sn atom, as our fit to measured intermetallics also finds, with a wide scatter. That changes its energy above the hull only where elemental Sn is a competing phase."], "caution": "Some of these results are doubtful; see the notes after them.", "structure": {"cell": {"a": 11.841, "b": 6.43, "c": 11.34}, "sites": [["In", "2a", 0, 0, 0], ["In", "2a", 0, 0, 0.5025], ["In", "4c", 0.2466, 0, 0.2556], ["In", "4c", 0.2458, 0, 0.7541], ["In", "4d", 0, 0.2503, 0.7512], ["In", "4e", 0.5, 0.2567, 0.0146], ["In", "8f", 0.2402, 0.2499, 0.5047], ["Sn", "2b", 0.5, 0, 0.7727], ["Sb", "2b", 0.5, 0, 0.2508]], "relaxed_in": "r²SCAN", "starting_structure": "a calculated one from the Alexandria database"}, "values": {"sites": {"Sb": {"isomer_shift_mm_per_s": -1.86, "quadrupole_coupling_mm_per_s": 3.18, "Vzz_1e21_V_per_m2": -7.26, "asymmetry": 0.68, "Vzz_axis": "along a (towards a neighbouring In)"}}}, "ground_state": {"method": "r²SCAN", "program": "dft", "energy_above_hull_meV_per_atom": 44, "magnetic_order": "none"}, "notes_on_the_results": {"notes": ["At Sb, a coarser mesh of k-points changes the quadrupole coupling by 0.43 mm/s.", "By Löwdin's projections, Sb's valence shell holds 1.64 s and 3.27 p electrons, of which the p orbital along the axis of Vzz holds 1.13 electrons, and the two across it 1.07 each on average. These counts move charge from anions to cations, so they compare only between sites with like neighbours, and to about 0.03 electron. In our tests an imbalance of under 0.2 electron followed the gradient poorly. In a few test crystals an s electron was worth about −19 mm/s of shift, and a p electron +1.", "The remaining notes are on the crystal's structure and ground state.", "The crystal's relaxation moved far from the starting structure."]}, "run_times": {"this_property": ["r²SCAN single point with electric field gradients, 2 runs (16 atoms): 45 s (256 k-points) and 70 s (500 k-points) on 16 vCPUs (Intel Xeon).", "r²SCAN single point (16 atoms, 540 k-points): 60 s on 16 vCPUs (AMD EPYC).", "Together these used 47 vCPU-minutes."]}}